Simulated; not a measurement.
{"formula": "Cs2SnIBr5", "space_group": "I4mm", "property": "orbital make-up of the electronic states", "method": {"name": "r²SCAN+rVV10, with Löwdin's projections of the states", "program": "our DFT code", "known_error": "In our tests on 61 crystals, our DFT code and VASP agreed within 0.05 eV on a centre and 1 point on a share nine times in ten, but another choice of orbitals often changes a share by 10 to 60% of itself, and typically moves a centre by 0.1 eV, or by 0.3 for an early metal's d and 0.7 for a metal's p."}, "notes": ["Our DFT code projects the states on free atoms' orbitals, made orthogonal by Löwdin's method, and our own script averages over energy, so counts and shares are approximate.", "A shell's centre is the mean energy of the middle 80% of its filled states, over all its element's atoms, and its marks are the means around their 10% and 90% points. Its count includes its share of the bonds, so a formally empty shell has one too.", "Energies are from the valence-band top, and states are counted down to −17 eV. A shell may have gaps between its marks, so its centre is a mean and needn't be a level. Weight in a distant band can pull a mark far out, and the centre too.", "The shares of the highest filled and the lowest empty state are means over any states that are degenerate with them. Those within 0.3 eV can differ, since a flatter band nearby can outweigh that state.", "The rest of the states lies in shells that aren't named, such as most elements' outer s, or in no orbital, as between the atoms. Most metals' empty p shells aren't projected on, so their neighbours' counts and shares take in part of that weight.", "The empty d shell of Cs isn't projected on, so the other atoms' shares take in part of that weight.", "These states are calculated without spin–orbit coupling, which would split Br 4p, Cs 5p, I 5p and Sn 5p.", "The remaining notes are on the crystal's structure and ground state.", "The gap of a halide in r²SCAN+rVV10 is typically 25 to 35% too narrow, by our tests.", "With spin–orbit coupling a gap in r²SCAN+rVV10 is usually too narrow, so it needn't be nearer the real one than the gap without."], "values": {"filled_shells": {"Cs 5p": {"electrons_per_atom": 6.0, "centre_eV": -6.86, "lower_mark_eV": -6.9, "upper_mark_eV": -6.8}, "Sn 5s": {"electrons_per_atom": 1.2, "centre_eV": -7.49, "lower_mark_eV": -14.3, "upper_mark_eV": -6.6}, "Sn 5p": {"electrons_per_atom": 1.9, "centre_eV": null, "lower_mark_eV": null, "upper_mark_eV": -3.0}, "I 5p": {"electrons_per_atom": 5.3, "centre_eV": -1.0, "lower_mark_eV": -3.1, "upper_mark_eV": -0.2}, "Br 4p": {"electrons_per_atom": 5.5, "centre_eV": -1.6, "lower_mark_eV": -3.6, "upper_mark_eV": -0.7}}, "shares_within_0.3_eV_of_the_valence_band_top_percent": {"I 5p": 59, "Br 4p": 40, "the rest": 1}, "shares_within_0.3_eV_of_the_conduction_band_bottom_percent": {"Br 4p": 44, "Sn 5s": 37, "I 5p": 11, "the rest": 8}, "shares_of_the_highest_filled_state_percent": {"I 5p": 61, "Br 4p": 39, "the rest": 1}, "shares_of_the_lowest_empty_state_percent": {"Br 4p": 43, "Sn 5s": 38, "I 5p": 10, "the rest": 9}}, "structure": {"cell": {"a": 7.784, "c": 10.842}, "sites": [["Cs", "4b", 0, 0.5, 0], ["Sn", "2a", 0, 0, 0.2497], ["I", "2a", 0, 0, 0.511], ["Br", "2a", 0, 0, 0.008], ["Br", "8c", 0.2392, 0.2392, 0.2501]], "relaxed_in": "r²SCAN+rVV10", "starting_structure": "a calculated one from the Alexandria database"}, "ground_state": {"method": "r²SCAN+rVV10", "program": "our DFT code", "energy_above_hull_meV_per_atom": 7, "magnetic_order": "none"}, "notes_on_the_results": {"notes": ["Part of Sn 5p lies far down, among the s bands, which pull its lower mark down to −14.1 eV, and can pull its centre too, which comes out at −5.77 eV, so neither is given as a value.", "The highest energy at which Cs 5p holds most of the states is −6.79 eV, with no empty range between that and the next filled states."]}, "run_times": {"this_property": ["Our DFT code, r²SCAN+rVV10 single point with density of states (9 atoms, 5×5×5 k-mesh, 10×10×10 k-mesh for the density of states): 41 s on 16 vCPUs (Intel Xeon)."]}}